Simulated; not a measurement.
{"formula": "Cu2Mn3Sn(PO4)6", "space_group": "P1", "property": "band gap", "method": {"name": "HSE06, without phonons or spin–orbit coupling, but for the values that name the coupling", "program": "dft", "known_error": "In our tests on 44 magnetic insulators of 3d metals, HSE06 missed the measured gap, mostly an edge of absorption, by 0.7 eV on average, and was usually too wide."}, "notes": ["The least direct gap is taken within one spin.", "HSE06 can hold up moments and open a false gap in a compound that is really a metal, as many with one d electron or a mixed valence are.", "That is with the moments along c, and is only an estimate, since a magnet's band edges may be other states in the two methods.", "Coordinates of k are in the reciprocal axes of the conventional cell.", "The remaining notes are on the crystal's structure and ground state.", "r²SCAN binds monovalent Cu in oxides too weakly against divalent Cu and the metal, by about 0.1 eV for each Cu atom in our test against measurement. So it makes Cu₂O unstable against CuO and Cu, though the real one is stable.", "r²SCAN+U can choose the wrong magnetic order, or give one to a crystal that really has none.", "With a U, an order of the d orbitals can distort a crystal far more than it really does."], "caution": "The crystal's structure or ground state is in some doubt; see the notes after the results.", "structure": {"cell": {"a": 8.265, "b": 8.281, "c": 8.557, "alpha": 93.41, "beta": 116.59, "gamma": 118.34}, "sites": [["Cu", "1a", 0, 0, 0], ["Cu", "1a", 0.0128, 0.5002, 0.5165], ["Mn", "1a", 0.3007, 0.3643, 0.6718], ["Mn", "1a", 0.3008, 0.8705, 0.1697], ["Mn", "1a", 0.7187, 0.1443, 0.8676], ["Sn", "1a", 0.7191, 0.643, 0.368], ["P", "1a", 0.1959, 0.4608, 0.2543], ["P", "1a", 0.2357, 0.9559, 0.4944], ["P", "1a", 0.4842, 0.245, 0.0485], ["P", "1a", 0.5304, 0.7627, 0.9824], ["P", "1a", 0.7897, 0.5432, 0.7613], ["P", "1a", 0.8029, 0.0688, 0.5582], ["O", "1a", 0.0197, 0.2598, 0.0883], ["O", "1a", 0.0475, 0.7504, 0.4667], ["O", "1a", 0.1627, 0.448, 0.4167], ["O", "1a", 0.1779, 0.6205, 0.191], ["O", "1a", 0.2041, 0.9493, 0.3029], ["O", "1a", 0.2108, 0.1137, 0.5529], ["O", "1a", 0.3065, 0.083, 0.0735], ["O", "1a", 0.3541, 0.5995, 0.7923], ["O", "1a", 0.3726, 0.3217, 0.9178], ["O", "1a", 0.4138, 0.4887, 0.3102], ["O", "1a", 0.4158, 0.8282, 0.0371], ["O", "1a", 0.4465, 0.9797, 0.6425], ["O", "1a", 0.5636, 0.4999, 0.6792], ["O", "1a", 0.5905, 0.169, 0.9881], ["O", "1a", 0.598, 0.0417, 0.4104], ["O", "1a", 0.6689, 0.7139, 0.1346], ["O", "1a", 0.6768, 0.4008, 0.2442], ["O", "1a", 0.7032, 0.9263, 0.9514], ["O", "1a", 0.8099, 0.3822, 0.828], ["O", "1a", 0.8273, 0.9013, 0.52], ["O", "1a", 0.8355, 0.5514, 0.6006], ["O", "1a", 0.8355, 0.0805, 0.7532], ["O", "1a", 0.957, 0.7421, 0.9201], ["O", "1a", 0.9949, 0.2666, 0.5856]], "relaxed_in": "r²SCAN+U (U = 1.7 eV on Mn)", "starting_structure": "a calculated one from the Alexandria database"}, "values": {"band_gap_eV": 1.77, "gap_type": "between opposite spins", "valence_top_at": "zone-boundary point k = (−0.5, 0.5, 0.5)", "conduction_bottom_at": "zone-boundary point k = (0.5, 0, 0)", "least_direct_gap_eV": 2.22, "least_direct_gap_at": "zone-boundary point k = (−0.5, 0.5, 0.5)", "band_gap_with_spin_orbit_eV": 1.77, "sizes_of_the_largest_moments_within_atomic_spheres_μB": {"Mn": 3.29, "Cu": 0.81}}, "ground_state": {"method": "r²SCAN+U", "program": "dft", "energy_above_hull_meV_per_atom": 58, "band_gap_eV": 0.39, "band_gap_with_spin_orbit_eV": 0.39, "magnetic_order": "ferrimagnetic"}, "notes_on_the_results": {"notes": ["The valence top is in the majority spin, and the conduction bottom in the other.", "Spin–orbit coupling doesn't change the gap in r²SCAN+U on this structure, and so is taken not to change HSE06's.", "The remaining notes are on the crystal's structure and ground state.", "The crystal's relaxation began in space group R3 with 36 atoms in the primitive cell, and didn't keep that symmetry."]}, "run_times": {"this_property": ["HSE06 single point with band energies (36 atoms, 3×3×3 k-mesh, bands at 7 k-points, spin-polarised): 1.9 min on 32 vCPUs (AMD EPYC)."]}}